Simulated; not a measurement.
{"film": "amorphous SiO₂ with one OH group to six Si", "guest": "Al", "charge": "+1", "method": "Plane-wave PAW DFT in our DFT code, at Γ, in fixed periodic cells with one added atom of the guest. Many starts were proposed by a learned potential, and r²SCAN found every structure here, with a cutoff of 330 eV, coarse grids and a held total spin. Energies are single points at those structures, with a free spin and the program's search for lower electronic states, in r²SCAN, r²SCAN+rVV10 and PBEsol at 570 eV, and in HSE06 and DD-PBE0 at 510 eV. (The cutoffs are smooth, and the program's warnings quote their upper ends, 10% higher.) Another method may prefer another site, spin or path than r²SCAN's. DD-PBE0 is PBE0 with 1/ε∞ of exact exchange, here 0.47. A full shell with a wide gap was tested for a magnetic state only in r²SCAN. There is no spin–orbit coupling, and no thermal or zero-point term. A cell's highest filled and lowest empty Kohn–Sham levels are given where they lie at the guest, shifted for its images, which can put them outside the gap.", "cells": "The film is modelled by 5 periodic cells, with no surface, which were chosen from 12 for a low energy and a wide gap. Each was built from chosen groups, with no dangling bond, by Wooten, Winer and Weaire's bond switching on our own rough springs, at a chosen 2.15 g/cm³, so its chemistry is assumed, and a deposited film has more defects. The learned potential PET-MAD-S 1.6 then relaxed each, with or without a brief anneal, and kept whichever of 60 or more local disturbances lowered it, and r²SCAN+rVV10 relaxed it to zero stress. This record uses 3 of them.", "check_against_measurements": "This film and charge haven't been checked. In the method's main check, which it missed, singly charged ions' barriers in SiO₂ and As₂Se₃ were about a quarter too low. Six looser comparisons were from 56% too low to 31% too high, and four disputed or doubtful measurements were missed by factors of 2 to 9.", "known_errors": "Cells' barriers scatter by a median 21% of their mean. A missed chain leaves a barrier too high, and a missed site too low. Searched twice as hard from another seed, 11 barriers under 2.8 eV moved by a mean of 7% (37% at worst). Higher ones are usually too high: 11 moved by a mean of 12% (39% at worst), mostly downwards. The RPA, at r²SCAN's structures, differed from 113 full shells' barriers by a mean of 4%, and VASP's r²SCAN from 14 barriers by 1%. In cells four times as large, 9 barriers at charge +1 moved by a mean of 1.4%, and 3 other saddles weren't found again. Real films have rarer and deeper traps, and other defects, than a few small cells do.", "film_alone": {"atoms_in_a_cell": {"Si": 36, "O": 75, "H": 6}, "density_g_per_cm3": 2.2, "r²SCAN_permittivity_at_Γ_as_a_median_of_three_cells": {"static": 3.94, "optical": 2.13}, "gap_at_Γ_eV": {"r²SCAN": 6.36, "r²SCAN+rVV10": 6.23, "PBEsol": 5.64, "HSE06": 7.5, "DD-PBE0": 10.59}}, "definitions": "A cell's barrier is the highest top on the lowest chain of hops found that takes the guest from its lowest site to a site at least 10 Å away, and counts from the lowest site. The search, in r²SCAN, pulled the guest from the low sites in many directions, ran elastic bands between some of them, converged the saddles that mattered, and relaxed to both sides of each. The other methods were run only at the first site and r²SCAN's one or two highest tops, so they can miss their own highest. It's that atom's own barrier, with no field and no other defect. The charge is the whole cell's, and the barrier has no correction for its images. The film's strain energy is that of its atoms as they stand, with the guest taken away, over the untouched film. Its lasting change compares the last site with the first, each emptied and relaxed. Two of the film's atoms count as bonded up to 0.33 Å over their covalent radii's sum, unless both are Si, Ge, B or P and they share two or more N, O or C neighbours. A bond is listed as broken or made only if their distance also changes by over 0.5 Å, and a metal's contacts with metals, Si or Ge aren't listed.", "this_charge's_mean_energy_over_the_stablest_at_mid-gap_eV": {"r²SCAN": 0.0, "HSE06": 0.0}, "mean_barrier_eV": {"r²SCAN": 4.05, "r²SCAN+rVV10": 4.0, "PBEsol": 3.6, "HSE06": 4.1, "DD-PBE0": 4.44}, "methods_spread_percent_of_r²SCAN's": 21, "methods_agree_on_the_cells'_order": false, "rates": {"about": "log₁₀ of the rate a second of such a move, from each method's mean barrier, with an assumed prefactor of 10¹³ a second, no field, and the film and the charge unchanged. An error of 0.2 eV is 1.5 powers of ten at 400 °C.", "100 °C": {"r²SCAN": -41.7, "r²SCAN+rVV10": -41.0, "PBEsol": -35.6, "HSE06": -42.4, "DD-PBE0": -47.0, "r²SCAN's_slowest_and_fastest_cells": [-45.8, -34.9]}, "400 °C": {"r²SCAN": -17.3, "r²SCAN+rVV10": -16.9, "PBEsol": -14.0, "HSE06": -17.7, "DD-PBE0": -20.2, "r²SCAN's_slowest_and_fastest_cells": [-19.6, -13.6]}}, "by_cell": {"cell 1": {"search": "7 paths that a learned potential proposed, 300 pulls (56 of them drawing together atoms of the film that had lost a bond) and 10 bands met 197 sites and 43 converged saddles, in 16,093 force calls, of which the last 7,046 gained little or nothing.", "barrier_eV": {"r²SCAN": 4.36, "r²SCAN+rVV10": 4.32, "PBEsol": 3.74, "HSE06": 4.24, "DD-PBE0": 4.54, "RPA on r²SCAN's orbitals, at Γ only, with a screening cutoff of 400 eV": 4.54}, "r²SCAN": {"lowest_site": {"film's_bonds_changed": {"broken": {"O–H": 2}, "made": {"H–H": 1}}, "neighbours_Å": "O 1.71, O 1.73, O 1.94, O 2.01, O 2.19", "guest's_Bader_charge_e": 2.6, "cell's_moment_μB": 0, "film's_strain_energy_eV": 7.99, "atoms_within_3.6_Å_of_the_guest_xyz": "O -0.51 -1.58 -0.42; O 1.65 0.19 -0.45; O -0.24 -0.25 1.91; O -1.86 0.73 -0.23; O 0.34 1.90 1.03; H -1.90 1.71 -0.11; H 0.09 0.19 -2.61; H -0.60 0.47 -2.59; Si 0.45 1.16 2.50; Si -1.87 -2.27 0.02; Si 3.05 -0.57 -0.19; Si -1.67 -0.82 2.60; O -2.22 -1.93 1.59; Si -3.32 0.02 -0.83; O 3.02 -1.01 1.39; Si 0.09 3.46 0.53; O -3.11 -1.57 -0.76"}, "highest_top": {"distance_from_the_lowest_site_Å": 2.3, "film's_bonds_changed_since_then": {"broken": {"H–H": 1}, "made": {"O–H": 2}}, "neighbours_Å": "H 1.68, O 1.91, O 1.93, O 2.01", "guest's_Bader_charge_e": 1.61, "cell's_moment_μB": 0, "highest_filled_level": {"over_the_film's_valence_edge_eV": 2.05, "share_on_the_guest": 0.42}, "lowest_empty_level": {"over_the_film's_valence_edge_eV": 4.95, "share_on_the_guest": 0.29}, "film's_strain_energy_eV": 2.81, "atoms_within_3.6_Å_of_the_guest_xyz": "H -1.42 0.22 0.87; O -1.00 -0.88 1.38; O 1.31 0.54 1.31; O 0.99 -1.55 -0.82; H 0.92 1.29 1.84; O -1.47 -2.33 -1.32; Si -0.01 -2.93 -1.03; Si 2.70 -1.53 -0.67; Si 2.71 -0.14 1.96; O 2.91 -1.37 0.93; Si -2.27 -1.64 2.09"}, "hops": [{"top_eV": 0.94, "neighbours_at_the_top_Å": "H 1.71, O 1.73, H 1.81, O 1.88, O 1.99, O 2.02, O 2.14", "next_site_eV": 0.4, "neighbours_there_Å": "H 1.56, O 1.73, O 1.98, O 1.99, O 2.07", "guest_moves_Å": 0.8, "film's_largest_move_Å": 2.8}, {"top_eV": 1.03, "neighbours_at_the_top_Å": "H 1.55, O 1.68, O 1.87", "next_site_eV": 0.65, "neighbours_there_Å": "H 1.55, O 1.70, O 1.88, O 1.97", "guest_moves_Å": 1.8, "film's_largest_move_Å": 1.3}, {"top_eV": 4.36, "neighbours_at_the_top_Å": "H 1.68, O 1.91, O 1.93, O 2.01", "next_site_eV": 2.96, "neighbours_there_Å": "O 2.10, O 2.11", "guest_moves_Å": 0.7, "film's_largest_move_Å": 3.5, "lesser_sites_passed": 1}, {"top_eV": 3.85, "neighbours_at_the_top_Å": "none (the nearest is O at 2.69)", "next_site_eV": 3.56, "neighbours_there_Å": "O 2.01, O 2.34", "guest_moves_Å": 4.4, "film's_largest_move_Å": 0.9}, {"top_eV": 3.93, "neighbours_at_the_top_Å": "none (the nearest is O at 2.58)", "next_site_eV": 3.58, "neighbours_there_Å": "O 2.10, O 2.33, O 2.39", "guest_moves_Å": 4.5, "film's_largest_move_Å": 0.8, "lesser_sites_passed": 1}], "film's_bonds_changed_at_the_end": {"broken": {"H–H": 1}, "made": {"O–H": 2}}, "lasting_change_in_the_film_eV": -5.69}}, "cell 2": {"search": "7 paths that a learned potential proposed, 379 pulls (40 of them drawing together atoms of the film that had lost a bond) and 13 bands met 242 sites and 26 converged saddles, in 15,821 force calls, of which the last 7,687 gained little or nothing.", "barrier_eV": {"r²SCAN": 3.55, "r²SCAN+rVV10": 3.51, "PBEsol": 3.02, "HSE06": 3.52, "DD-PBE0": 3.87}, "r²SCAN": {"lowest_site": {"film's_bonds_changed": {"broken": {"O–H": 1}}, "neighbours_Å": "H 1.54, O 1.70, O 1.91, O 1.94", "guest's_Bader_charge_e": 2.5, "cell's_moment_μB": 0, "highest_filled_level": {"over_the_film's_valence_edge_eV": -0.54, "share_on_the_guest": 0.08}, "film's_strain_energy_eV": 6.83, "atoms_within_3.6_Å_of_the_guest_xyz": "H 0.02 1.16 1.02; O 0.90 0.00 -1.44; O -1.77 -0.41 -0.59; O 0.28 -1.65 0.99; H -2.49 -0.36 0.06; Si 0.84 -2.95 -0.03; O -0.15 -2.85 -1.28; Si -2.25 -0.25 -2.24; Si 0.04 -1.73 2.69; O -0.09 -0.21 3.23; Si 1.88 0.13 -2.69; O -1.97 2.64 -0.34; O -1.90 1.27 -2.60; O 2.36 -2.64 -0.39; O -1.37 -1.33 -3.01"}, "highest_top": {"distance_from_the_lowest_site_Å": 0.3, "film's_bonds_changed_since_then": {"made": {"O–H": 1}}, "neighbours_Å": "H 1.71, O 1.92, O 1.97, O 2.09", "guest's_Bader_charge_e": 1.63, "cell's_moment_μB": 0, "highest_filled_level": {"over_the_film's_valence_edge_eV": 2.22, "share_on_the_guest": 0.4}, "lowest_empty_level": {"over_the_film's_valence_edge_eV": 5.09, "share_on_the_guest": 0.22}, "film's_strain_energy_eV": 2.36, "atoms_within_3.6_Å_of_the_guest_xyz": "H 1.21 0.90 -0.80; O 1.02 -0.03 -1.63; O -1.71 -0.61 -0.77; O 0.30 -1.89 0.83; H -2.44 -0.75 -0.16; O -0.06 -0.39 2.99; O -1.89 2.48 -0.54; Si 0.10 -1.93 2.51; Si 0.92 -3.09 -0.21; Si -2.15 -0.42 -2.42; O -0.01 -3.05 -1.51; O -1.79 1.09 -2.78; Si 2.00 0.00 -2.96"}, "hops": [{"top_eV": 1.33, "top_is": "the highest point of a pull or a band, as no saddle converged", "neighbours_at_the_top_Å": "H 1.54, O 1.71, O 1.88, O 2.34", "next_site_eV": 0.75, "neighbours_there_Å": "H 1.55, O 1.74, O 1.87, O 1.93", "guest_moves_Å": 2.9, "film's_largest_move_Å": 3.8, "lesser_sites_passed": 1}, {"top_eV": 1.32, "neighbours_at_the_top_Å": "H 1.54, O 1.67, O 1.83", "next_site_eV": 0.09, "neighbours_there_Å": "H 1.54, O 1.69, O 1.90, O 1.96", "guest_moves_Å": 2.9, "film's_largest_move_Å": 3.8, "lesser_sites_passed": 2}, {"top_eV": 3.55, "neighbours_at_the_top_Å": "H 1.71, O 1.92, O 1.97, O 2.09", "next_site_eV": 2.69, "neighbours_there_Å": "O 2.18, O 2.23, O 2.46", "guest_moves_Å": 1.3, "film's_largest_move_Å": 2.7}, {"top_eV": 2.98, "neighbours_at_the_top_Å": "O 1.93, O 2.21", "next_site_eV": 2.5, "neighbours_there_Å": "O 2.01", "guest_moves_Å": 4.7, "film's_largest_move_Å": 1.3, "lesser_sites_passed": 1}, {"top_eV": 2.76, "neighbours_at_the_top_Å": "O 2.41", "next_site_eV": 2.47, "neighbours_there_Å": "O 1.98, O 2.40", "guest_moves_Å": 3.4, "film's_largest_move_Å": 1.1, "lesser_sites_passed": 1}, {"top_eV": 3.3, "neighbours_at_the_top_Å": "O 2.36", "next_site_eV": 3.06, "neighbours_there_Å": "O 2.08, O 2.21", "guest_moves_Å": 8.9, "film's_largest_move_Å": 2.5, "lesser_sites_passed": 7}], "film's_bonds_changed_at_the_end": {"made": {"O–H": 1}}, "lasting_change_in_the_film_eV": -0.07}}, "cell 3": {"search": "10 paths that a learned potential proposed, 450 pulls (70 of them drawing together atoms of the film that had lost a bond) and 19 bands met 306 sites and 39 converged saddles, in 24,254 force calls, of which the last 7,346 gained little or nothing.", "barrier_eV": {"r²SCAN": 4.24, "r²SCAN+rVV10": 4.16, "PBEsol": 4.05, "HSE06": 4.53, "DD-PBE0": 4.93}, "r²SCAN": {"lowest_site": {"film's_bonds_changed": {"broken": {"Si–O": 1, "O–H": 1}, "made": {"Si–O": 1}}, "neighbours_Å": "H 1.55, O 1.71, O 1.94, O 1.94, O 2.45", "guest's_Bader_charge_e": 2.51, "cell's_moment_μB": 0, "highest_filled_level": {"over_the_film's_valence_edge_eV": -0.42, "share_on_the_guest": 0.08}, "film's_strain_energy_eV": 6.83, "atoms_within_3.6_Å_of_the_guest_xyz": "H -1.54 -0.18 0.01; O 1.09 0.39 -1.25; O 0.92 0.24 1.69; O 0.35 -1.90 -0.13; O -0.88 2.25 0.42; H -0.40 -2.40 -0.53; H 0.62 0.97 2.28; Si 1.93 -2.45 -0.14; O 2.65 -1.44 0.91; Si 2.03 -0.91 2.30; Si 1.72 0.60 -2.72; O -1.50 1.95 -2.18; Si -2.04 2.48 -0.76"}, "highest_top": {"distance_from_the_lowest_site_Å": 8.1, "film's_bonds_changed_since_then": {"broken": {"Si–O": 1, "O–H": 1}, "made": {"Si–O": 1, "H–H": 1}}, "neighbours_Å": "O 1.69, O 1.94, O 1.96, O 1.96, O 2.17", "guest's_Bader_charge_e": 2.58, "cell's_moment_μB": 0, "film's_strain_energy_eV": 10.88, "atoms_within_3.6_Å_of_the_guest_xyz": "O 1.35 0.28 -0.96; O 1.11 -0.74 1.41; O -1.30 0.63 1.33; O -0.81 -1.75 -0.34; O -1.27 0.15 -1.75; H 1.59 1.22 -0.99; Si -1.89 -1.38 -1.58; O 0.59 2.79 -0.12; Si 1.49 0.40 2.65; Si 1.67 -2.34 1.28; O 1.47 1.89 2.14; Si -2.01 2.27 1.12; Si -1.30 0.12 3.00; Si -0.86 1.20 -3.07; O -2.23 2.55 -0.43; O 2.15 -2.64 -0.21; Si -0.89 -3.30 0.46; Si 0.65 3.14 1.40; O 0.33 -3.23 1.49; O 0.19 0.15 3.58"}, "hops": [{"top_eV": 0.69, "neighbours_at_the_top_Å": "H 1.53, O 1.67, O 1.81", "next_site_eV": 0.29, "neighbours_there_Å": "H 1.54, O 1.70, O 1.87, O 1.99", "guest_moves_Å": 1.8, "film's_largest_move_Å": 1.4, "lesser_sites_passed": 1}, {"top_eV": 1.71, "neighbours_at_the_top_Å": "H 1.55, O 1.75, O 1.89, O 1.95", "next_site_eV": 1.42, "neighbours_there_Å": "H 1.56, O 1.68, O 1.87, O 1.93", "guest_moves_Å": 2.2, "film's_largest_move_Å": 3.2, "lesser_sites_passed": 3}, {"top_eV": 2.73, "neighbours_at_the_top_Å": "O 1.66, H 1.69, H 1.75, O 1.78, O 1.84", "next_site_eV": 1.7, "neighbours_there_Å": "O 1.65, O 1.68, O 1.82, H 2.02, H 2.02", "guest_moves_Å": 0.7, "film's_largest_move_Å": 2.6}, {"top_eV": 3.94, "top_is": "the highest point of a pull or a band, as no saddle converged", "neighbours_at_the_top_Å": "O 1.70, O 1.77, O 1.96, O 2.30", "next_site_eV": 2.88, "neighbours_there_Å": "O 1.67, O 1.73, O 1.84, O 2.28", "guest_moves_Å": 3.5, "film's_largest_move_Å": 5.0, "lesser_sites_passed": 2}, {"top_eV": 4.24, "neighbours_at_the_top_Å": "O 1.69, O 1.94, O 1.96, O 1.96, O 2.17", "next_site_eV": 1.39, "neighbours_there_Å": "O 1.70, O 1.75, O 1.86, O 1.92", "guest_moves_Å": 2.3, "film's_largest_move_Å": 3.8}, {"top_eV": 4.17, "neighbours_at_the_top_Å": "O 1.68, O 1.73, O 2.03, O 2.10, O 2.41", "next_site_eV": 3.26, "neighbours_there_Å": "O 1.72, O 1.74, O 1.82, O 1.84", "guest_moves_Å": 2.3, "film's_largest_move_Å": 0.9}], "film's_bonds_changed_at_the_end": {"broken": {"Si–O": 2, "O–H": 2}, "made": {"Si–O": 2, "O–H": 1, "H–H": 1}}, "lasting_change_in_the_film_eV": 5.56}}}, "doubts": ["Some of these results are doubtful; see the notes after them."], "notes_on_the_results": {"doubts": ["In cell 3 the guest leaves the film damaged, so a lower way probably exists, which may be a collective one."]}, "run_times": ["further relaxations at one charge, in r²SCAN at the searches' cutoff, in our DFT code, 3 runs (118 atoms): 638 to 1,546 s each on 8 vCPUs (AMD EPYC, Intel Xeon).", "a stretch of the search for hops, in r²SCAN at the searches' cutoff, in our DFT code, 19 runs (118 atoms): 3,268 to 7,805 s each on 8 vCPUs (AMD EPYC, Intel Xeon).", "searches for saddles and their ends with a learned potential, and not DFT, 6 runs (118 atoms): 803 to 950 s each on one shared H100.", "saddles from proposed paths, in r²SCAN at the searches' cutoff, in our DFT code, 3 runs (118 atoms): 1,619 to 5,143 s each on 8 vCPUs (AMD EPYC).", "single points in r²SCAN, with the search for lower states, in our DFT code, 12 runs (117 to 118 atoms): 71 to 582 s each on 8 vCPUs (AMD EPYC, Intel Xeon).", "single points in r²SCAN, then r²SCAN+rVV10, then PBEsol, with the search for lower states, in our DFT code, 7 runs (118 atoms): 65 to 160 s each on 8 vCPUs (AMD EPYC).", "single points in HSE06, then DD-PBE0, with the search for lower states, in our DFT code, 7 runs (118 atoms): 13 to 17 s each on one H200.", "relaxations of the film with the guest taken out, in r²SCAN at the searches' cutoff, in our DFT code, 3 runs (117 atoms): 273 to 540 s each on 4 vCPUs (Intel Xeon).", "single point with r²SCAN, then the RPA, in our DFT code, 2 runs (118 atoms): 43 to 51 s each on one H200.", "bands that could complete a lower chain, in r²SCAN at the searches' cutoff, in our DFT code, 2 runs (118 atoms): 15 to 42 s each on one H100."]}